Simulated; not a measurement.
{"formula": "NpCuAs2", "space_group": "P4/nmm", "property": "Bader charges", "method": {"name": "r²SCAN, with Bader's analysis of the density", "program": "our DFT code", "known_error": "In our tests on over 100 crystals, our DFT code's and VASP's mean charges of an element differed by 0.01 e in the median, and by about 0.3 e at most, in perchlorates, where our DFT code's match a calculation with all the electrons."}, "notes": ["Sites are numbered by element in the order of the structure's list, and are given only where an element's atoms differ by 0.05 e or more.", "A Bader charge is not an oxidation state: in a salt it's usually smaller, and in an alloy it also counts how the atoms share the space.", "Our own script averages the atoms' charges, and gives any maximum of the density on a bond between two like atoms of a non-metal or metalloid to those atoms.", "Electrons between the atoms, as in an electride, count as an atom's unless the density has a maximum there.", "The values leave out spin–orbit coupling.", "The remaining notes are on the crystal's structure and ground state.", "A partly filled 5f shell has several states in r²SCAN, and a calculation can end in one that is up to 0.1 eV per atom above the lowest, with another gap and another ranking of the magnetic orders. In our tests, r²SCAN's volumes for metals with moments on uranium, plutonium or americium ran from 6% too small to 15% too large.", "The ground state's moments on neptunium are the spins alone, without the orbital moments that spin–orbit coupling brings. The real moments on neptunium, and their order, may be quite different, and in many such metals they vanish.", "DFT can miss strong correlation in the 5f bands of neptunium, so the real states at the Fermi level may be quite different.", "r²SCAN can give a metal moments that are too large, or that the real one lacks, and can choose the wrong order."], "caution": "The crystal's structure or ground state is in some doubt; see the notes after the results.", "structure": {"origin_choice": 2, "cell": {"a": 3.926, "c": 10.011}, "sites": [["Np", "2c", 0.25, 0.25, 0.2653], ["Cu", "2a", 0.75, 0.25, 0], ["As", "2b", 0.75, 0.25, 0.5], ["As", "2c", 0.25, 0.25, 0.8469]], "relaxed_in": "r²SCAN", "starting_structure": "a calculated one from the Open Quantum Materials Database"}, "values": {"mean_charges_e": {"Np": 1.53, "Cu": 0.12, "As": -0.82}, "charges_of_unlike_sites_e": {"As1": -0.6, "As2": -1.04}, "mean_basin_volumes_Å3": {"Np": 20.6, "Cu": 12.7, "As": 21.9}}, "ground_state": {"method": "r²SCAN", "program": "our DFT code", "energy_above_hull_meV_per_atom": 11, "magnetic_order": "antiferromagnetic"}, "notes_on_the_results": {"notes": ["The remaining notes are on the crystal's structure and ground state.", "The crystal lies 11 meV per atom above another structure of this formula, one from our own calculations in space group I4/mmm.", "Against the structure on which the magnetic orders were first compared, the lowest one's relaxation strains the crystal by up to 3.2% and shifts atoms by up to 0.04 Å."]}, "run_times": {"this_property": ["Our DFT code, r²SCAN single point with Bader charges (16 atoms, 280 k-points, spin-polarised): 83 s on 16 vCPUs (AMD EPYC)."]}}